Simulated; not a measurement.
{"formula": "Ba2Pt6BP", "space_group": "R-3m", "property": "orbital make-up of the electronic states", "method": {"name": "r²SCAN, with Löwdin's projections of the states", "program": "our DFT code", "known_error": "In our tests on 61 crystals, our DFT code and VASP agreed within 0.05 eV on a centre and 1 point on a share nine times in ten, but another choice of orbitals often changes a share by 10 to 60% of itself, and typically moves a centre by 0.1 eV, or by 0.3 for an early metal's d and 0.7 for a metal's p."}, "notes": ["Our DFT code projects the states on free atoms' orbitals, made orthogonal by Löwdin's method, and our own script averages over energy, so counts and shares are approximate.", "A shell's centre is the mean energy of the middle 80% of its filled states, over all its element's atoms, and its marks are the means around their 10% and 90% points. Its count includes its share of the bonds, so a formally empty shell has one too.", "Energies are from the Fermi level, and states are counted down to −12 eV, or −17 for Ba 5p, B 2p and P 3p. A shell may have gaps between its marks, so its centre is a mean and needn't be a level. Weight in a distant band can pull a mark far out, and the centre too.", "Densities of states are of both spins, and are converged to about 5%, except beside narrow peaks and in dips. Those at the Fermi level are averaged over about 0.1 eV, so beside a steep edge they take in its tail.", "The rest of the states lies in shells that aren't named, such as most elements' outer s, or in no orbital, as between the atoms. Most metals' empty p shells aren't projected on, so their neighbours' counts and shares take in part of that weight.", "The empty d shell of Ba is projected on for the shares, and not for the counts.", "The d shell of Ba is wide enough to take in part of the neighbours' states, so its weight at the Fermi level can be too high.", "These states are calculated without spin–orbit coupling, which would split Ba 5p and Pt 5d."], "values": {"filled_shells": {"Ba 5p": {"electrons_per_atom": 6.0, "centre_eV": -13.17, "lower_mark_eV": -13.6, "upper_mark_eV": -11.7}, "Pt 5d": {"electrons_per_atom": 9.0, "centre_eV": -3.3, "lower_mark_eV": -5.5, "upper_mark_eV": -1.5}, "B 2p": {"electrons_per_atom": 2.8, "centre_eV": -4.2, "lower_mark_eV": -7.1, "upper_mark_eV": -0.7}, "P 3p": {"electrons_per_atom": 3.7, "centre_eV": -5.1, "lower_mark_eV": -7.9, "upper_mark_eV": -1.4}}, "states_at_the_fermi_level_per_eV_per_atom": 0.37, "mean_states_per_eV_per_atom_in_ranges_from_the_fermi_level": {"−1.5 to 0 eV": 0.46, "−0.3 to 0 eV": 0.58, "0 to 0.3 eV": 0.38, "0 to 1.5 eV": 0.33}, "shares_at_the_fermi_level_percent": {"Pt 5d": 59, "Ba 5d": 12, "B 2p": 7, "P 3p": 6, "the rest": 16}, "states_at_the_fermi_level_per_eV_per_atom_of_its_element": {"Ba 5d": 0.22, "Pt 5d": 0.36, "B 2p": 0.24, "P 3p": 0.21}}, "structure": {"cell": {"a": 6.329, "c": 16.456}, "sites": [["Ba", "6c", 0, 0, 0.2108], ["Pt", "18h", 0.1454, 0.8546, 0.6126], ["B", "3a", 0, 0, 0], ["P", "3b", 0, 0, 0.5]], "relaxed_in": "r²SCAN", "starting_structure": "a calculated one from the Alexandria database"}, "ground_state": {"method": "r²SCAN", "program": "our DFT code", "energy_above_hull_meV_per_atom": 77, "magnetic_order": "none"}, "notes_on_the_results": {"notes": ["Within 1.5 eV of the Fermi level the density of states, per eV and atom and averaged over about 0.1 eV, is highest (1.34) at the lower end of that range. Within 1.5 eV of the Fermi level it is lowest (0.18) at −0.50 eV."]}, "run_times": {"this_property": ["Our DFT code, r²SCAN single point with density of states, 2 runs (10 atoms, 7×7×7 k-mesh, 13×13×13 k-mesh for the density of states): 17 to 22 s each on 16 vCPUs (AMD EPYC).", "Of these, the runs added for the analysis of the shells (methods run: r²SCAN) used 4.5 vCPU-minutes.", "Of these, the runs added for the analysis of the Fermi level (methods run: r²SCAN) used 5.9 vCPU-minutes.", "A calculation may also rest on runs that weren't added for it."]}}